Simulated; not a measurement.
{"formula": "V5Co", "space_group": "Cmmm", "property": "plasma frequency and Fermi velocity", "method": {"name": "r²SCAN", "program": "The DFT code and BoltzTraP2 26.3.1", "known_error": "In our tests on 28 metals, its plasma frequencies missed the measured ones by 13% in the median and were mostly too high, most of all in the magnets Fe and FeSn, at 1.7 and 2.6 times the measured."}, "notes": ["BoltzTraP2 interpolated the bands from 1156 irreducible k-points. The sums over the Fermi surface are at 300 K, without spin–orbit coupling. The plasma frequency is Drude's, unscreened. All electrons are taken to have one mean free path λ, which isn't calculated. Correlations that make electrons heavier are left out.", "These are the figures of the magnetic order that is given, and can change much with that order.", "The remaining notes are on the crystal's structure and ground state.", "r²SCAN puts the magnetic metals Cr, Fe and Co too low in energy beside many of their compounds, so one that has been made can seem unstable, most of all where that element is among its competing phases.", "r²SCAN can give a metal moments that are too large, or that the real one lacks, and can choose the wrong order."], "caution": "The crystal's structure or ground state is in some doubt; see the notes after the results.", "structure": {"cell": {"a": 4.219, "b": 12.23, "c": 2.949}, "sites": [["V", "2a", 0, 0, 0], ["V", "4i", 0, 0.3349, 0], ["V", "4j", 0, 0.1651, 0.5], ["Co", "2c", 0.5, 0, 0.5]], "relaxed_in": "r²SCAN", "starting_structure": "a calculated one from the Alexandria database"}, "values": {"plasma_frequency_eV": 5.15, "rms_fermi_velocity_1e5_m_per_s": 3.7, "resistivity_times_mean_free_path_1e-16_ohm_m2": 7.61, "lowest_plasma_frequency_eV": 4.67, "highest_plasma_frequency_eV": 5.69, "resistivity_times_mean_free_path_along_best_axis_1e-16_ohm_m2": 6.22, "resistivity_times_mean_free_path_along_worst_axis_1e-16_ohm_m2": 8.81, "spin_polarisation_of_current_percent": -12}, "ground_state": {"method": "r²SCAN", "program": "dft", "energy_above_hull_meV_per_atom": 30, "magnetic_order": "ferrimagnetic"}, "notes_on_the_results": {"notes": ["The plasma frequency is 5.69 eV along c, 5.03 along a and 4.67 along b, with a root mean square of 5.15.", "The resistivity times λ is 6.22 × 10⁻¹⁶ Ω m² along c, 8.35 along a and 8.81 along b, with a harmonic mean of 7.61.", "The mean plasma frequency is 3.41 eV for the majority spin and 3.86 eV for the minority spin, which add in squares. In these sums the two spins have 0.57 and 0.37 states per eV and atom, with root-mean-square velocities of 3.15 and 4.43 × 10⁵ m/s. With one relaxation time, the current's spin polarisation is 12%, in favour of the minority spin.", "The remaining notes are on the crystal's structure and ground state.", "Another structure of this formula, one from Alexandria in space group Cmmm too but with its atoms arranged differently, lies 8 meV per atom below the crystal."]}, "run_times": {"this_property": ["r²SCAN single point with band energies, 6 runs (6 atoms, 1,188 k-points, spin-polarised): from 14 s (bands at 432 k-points) to 29 s (bands at 320 k-points) on 16 vCPUs, summing to 1.9 min.", "BoltzTraP2, band interpolation and Boltzmann transport, 3 runs (6 atoms): from 8 s (14 bands, 170 irreducible k-points) to 14 s (16 bands, 1,156 irreducible k-points) on 4 vCPUs (AMD EPYC), summing to 31 s.", "Together these used 33 vCPU-minutes."]}}